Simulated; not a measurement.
{"formula": "Sc2(SeO3)(SeO4)(TeO3)", "space_group": "P2_1/c", "property": "Bader charges", "method": {"name": "r²SCAN, with Bader's analysis of the density", "program": "our DFT code", "known_error": "In our tests on over 100 crystals, our DFT code's and VASP's mean charges of an element differed by 0.01 e in the median, and by about 0.3 e at most, in perchlorates, where our DFT code's match a calculation with all the electrons."}, "notes": ["Sites are numbered by element in the order of the structure's list, and are given only where an element's atoms differ by 0.05 e or more.", "A Bader charge is not an oxidation state: in a salt it's usually smaller, and in an alloy it also counts how the atoms share the space.", "Our own script averages the atoms' charges, and gives any maximum of the density on a bond between two like atoms of a non-metal or metalloid to those atoms.", "The values leave out spin–orbit coupling.", "The remaining notes are on the crystal's structure and ground state.", "The gap in r²SCAN is typically 20 to 30% too narrow, by our tests."], "structure": {"cell": {"a": 6.549, "b": 11.065, "c": 12.488, "beta": 100.95}, "sites": [["Sc", "4e", 0.1944, 0.1541, 0.4091], ["Sc", "4e", 0.2506, 0.6979, 0.5308], ["Te", "4e", 0.3265, 0.5225, 0.1712], ["Se", "4e", 0.1256, 0.652, 0.7811], ["Se", "4e", 0.2974, 0.1086, 0.0429], ["O", "4e", 0.0765, 0.1927, 0.0044], ["O", "4e", 0.0665, 0.5246, 0.8356], ["O", "4e", 0.0922, 0.2213, 0.7687], ["O", "4e", 0.1474, 0.6457, 0.0986], ["O", "4e", 0.2432, 0.5206, 0.4725], ["O", "4e", 0.2691, 0.7372, 0.8737], ["O", "4e", 0.2682, 0.6198, 0.689], ["O", "4e", 0.3071, 0.0793, 0.5527], ["O", "4e", 0.4247, 0.189, 0.9573], ["O", "4e", 0.4367, 0.1101, 0.3401]], "relaxed_in": "r²SCAN", "starting_structure": "a measured one from the Crystallography Open Database"}, "values": {"mean_charges_e": {"Sc": 2.19, "Te": 2.43, "Se": 2.58, "O": -1.2}, "charges_of_unlike_sites_e": {"Se1": 3.03, "Se2": 2.13, "O1": -1.21, "O2": -1.16, "O3": -1.13, "O4": -1.29, "O5": -1.17, "O6": -1.16, "O7": -1.16, "O8": -1.24, "O9": -1.19, "O10": -1.26}, "mean_basin_volumes_Å3": {"Sc": 8.6, "Te": 20.5, "Se": 12.4, "O": 15.8}}, "ground_state": {"method": "r²SCAN", "program": "our DFT code", "energy_above_hull_meV_per_atom": 21, "magnetic_order": "none"}, "run_times": {"this_property": ["Our DFT code, r²SCAN single point with Bader charges (60 atoms, 54 k-points): 59 s on 16 vCPUs (AMD EPYC)."]}}